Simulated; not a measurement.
{"formula": "MnAu3In", "space_group": "P2_1/m", "property": "Mössbauer parameters", "of": {"nucleus": "197Au"}, "method": {"name": "r²SCAN", "program": "dft", "known_error": "Those of linear gold(I) were 11 to 38% too small, and those of square-planar gold(III) up to 1.9 mm/s off, most of all where the measured one is near zero. These runs use the DFT code's usual PAW data, as the ground state did."}, "notes": ["The hyperfine field rests on the calculated magnetic order, leaves out its orbital and dipolar parts, which can be as large, and isn't given as a value. It has hardly been tested at this nucleus, and may be several times off.", "Spin–orbit coupling is left out, which can move the gradients at and beside Au and In. In our tests it moved some heavy elements' by next to nothing, and Bi's in Bi₂Se₃ by over half.", "The gradients are those of the magnetic state, whose order, uneven filling of the orbitals or slight distortion can give a site a gradient or an asymmetry that the structure's symmetry forbids.", "The remaining notes are on the crystal's structure and ground state.", "r²SCAN can give a metal moments that are too large, or that the real one lacks, and can choose the wrong order."], "values": {"sites": {"Au1": {"isomer_shift_mm_per_s": null, "quadrupole_splitting_mm_per_s": -0.96, "Vzz_1e21_V_per_m2": -8.91, "asymmetry": 0.31, "Vzz_axis": "along its bonds to Au and In", "contact_hyperfine_field_T": null}, "Au2": {"isomer_shift_mm_per_s": null, "quadrupole_splitting_mm_per_s": -1.69, "Vzz_1e21_V_per_m2": -15.9, "asymmetry": 0.0, "Vzz_axis": "towards a neighbouring Au", "contact_hyperfine_field_T": null}, "Au3": {"isomer_shift_mm_per_s": null, "quadrupole_splitting_mm_per_s": -1.15, "Vzz_1e21_V_per_m2": -10.6, "asymmetry": 0.44, "Vzz_axis": "along its bonds to Au and Mn", "contact_hyperfine_field_T": null}}}, "structure": {"cell": {"a": 4.973, "b": 4.922, "c": 7.726, "beta": 108.88}, "sites": [["Mn", "2e", 0.1223, 0.25, 0.2876], ["Au", "2e", 0.5273, 0.25, 0.109], ["Au", "2e", 0.7186, 0.25, 0.5026], ["Au", "2e", 0.9195, 0.25, 0.8994], ["In", "2e", 0.3158, 0.25, 0.7023]], "relaxed_in": "r²SCAN", "starting_structure": "a calculated one from the Alexandria database"}, "ground_state": {"method": "r²SCAN", "program": "dft", "energy_above_hull_meV_per_atom": 47, "magnetic_order": "antiferromagnetic"}, "notes_on_the_results": {"notes": ["The parameters are for atoms at rest. Velocities are for the γ ray of 77.3 keV. The splitting has the sign of eQVzz, for the ground level's tabulated quadrupole moment Q of +547 mb (Stone, IAEA, INDC(NDS)-0833, 2021). A site's number counts its element's sites in the structure's order.", "At Au1 the isomer shift comes out as +1.42 mm/s.", "At Au1 the calculation gives a contact hyperfine field of size 78.5 T.", "At Au2 the isomer shift comes out as +2.42 mm/s.", "At Au2 the calculation gives a contact hyperfine field of size 16.1 T.", "At Au3 the isomer shift comes out as +1.66 mm/s.", "At Au3 the calculation gives a contact hyperfine field of size 128.4 T.", "By Löwdin's projections in the DFT code, Au1's d orbitals hold 9.71 electrons, and dxy + dx²−y² − (dxz + dyz)/2 − dz² is +0.02, with z along the axis of Vzz; Au2's d orbitals hold 9.69 electrons, and dxy + dx²−y² − (dxz + dyz)/2 − dz² is +0.01, with z along the axis of Vzz; Au3's d orbitals hold 9.72 electrons, and dxy + dx²−y² − (dxz + dyz)/2 − dz² is +0.01, with z along the axis of Vzz. These counts move charge from anions to cations, so they compare only between sites with like neighbours, and to about 0.03 electron. A positive imbalance makes Vzz more positive, but uneven p orbitals, which aren't counted, often outweigh it.", "The isomer shift is against a source in Pt, from the density at the nucleus by a straight line that is fitted to the measured shifts of 12 sites. It misses those by nearly a fifth of their range, so the shift isn't given as a value.", "The remaining notes are on the crystal's structure and ground state.", "Against the structure on which the magnetic orders were first compared, the lowest one's relaxation shifts atoms by up to 0.04 Å."]}, "run_times": {"this_property": ["r²SCAN single point with electric field gradients (20 atoms, 486 k-points, spin-polarised): 3.7 min on 16 vCPUs (Intel Xeon).", "r²SCAN single point with electric field gradients on a coarser k-mesh as a check (20 atoms, 240 k-points, spin-polarised): 1.8 min on 16 vCPUs (Intel Xeon).", "r²SCAN single point (20 atoms, 240 k-points, spin-polarised): 2.2 min on 16 vCPUs (Intel Xeon).", "Together these used 2.0 vCPU-hours."]}}